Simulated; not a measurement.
{"formula": "La6IrGe2", "space_group": "P-62m", "property": "orbital make-up of the electronic states", "method": {"name": "r²SCAN, with Löwdin's projections of the states", "program": "our DFT code", "known_error": "In our tests on 61 crystals, our DFT code and VASP agreed within 0.05 eV on a centre and 1 point on a share nine times in ten, but another choice of orbitals often changes a share by 10 to 60% of itself, and typically moves a centre by 0.1 eV, or by 0.3 for an early metal's d and 0.7 for a metal's p."}, "notes": ["Our DFT code projects the states on free atoms' orbitals, made orthogonal by Löwdin's method, and our own script averages over energy, so counts and shares are approximate.", "A shell's centre is the mean energy of the middle 80% of its filled states, over all its element's atoms, and its marks are the means around their 10% and 90% points. Its count includes its share of the bonds, so a formally empty shell has one too.", "Energies are from the Fermi level, and states are counted down to −12 eV, or −17 for La 5d, Ge 4s and Ge 4p. A shell may have gaps between its marks, so its centre is a mean and needn't be a level. Weight in a distant band can pull a mark far out, and the centre too.", "Densities of states are of both spins, and are converged to about 5%, except beside narrow peaks and in dips. Those at the Fermi level are averaged over about 0.1 eV, so beside a steep edge they take in its tail.", "The rest of the states lies in shells that aren't named, such as most elements' outer s, or in no orbital, as between the atoms. Most metals' empty p shells aren't projected on, so their neighbours' counts and shares take in part of that weight.", "The d shell of La is wide enough to take in part of the neighbours' states, so its weight in the filled states and at the Fermi level can be too high.", "The f shell of La is empty in the free atom, so its count is mixed in from other states, and its weight in the filled states and at the Fermi level depends much on the projection.", "These states are calculated without spin–orbit coupling, which would split Ir 5d."], "values": {"filled_shells": {"La 5d": {"electrons_per_atom": 2.2, "centre_eV": -1.76, "lower_mark_eV": -4.7, "upper_mark_eV": -0.3}, "La 4f": {"electrons_per_atom": 0.2, "centre_eV": -1.46, "lower_mark_eV": -3.4, "upper_mark_eV": -0.2}, "Ir 5d": {"electrons_per_atom": 7.9, "centre_eV": -2.74, "lower_mark_eV": -3.2, "upper_mark_eV": -1.9}, "Ge 4s": {"electrons_per_atom": 1.4, "centre_eV": -8.05, "lower_mark_eV": -8.3, "upper_mark_eV": -7.7}, "Ge 4p": {"electrons_per_atom": 2.9, "centre_eV": -1.9, "lower_mark_eV": -2.8, "upper_mark_eV": -1.1}}, "states_at_the_fermi_level_per_eV_per_atom": 1.24, "mean_states_per_eV_per_atom_in_ranges_from_the_fermi_level": {"−1.5 to 0 eV": 0.69, "−0.3 to 0 eV": 0.65, "0 to 0.3 eV": 1.5, "0 to 1.5 eV": 1.27}, "shares_at_the_fermi_level_percent": {"La 5d": 70, "La 4f": 9, "Ge 4p": 5, "Ir 5d": 4, "Ge 4s": 1, "the rest": 11}, "states_at_the_fermi_level_per_eV_per_atom_of_its_element": {"La 5d": 1.31, "La 4f": 0.16, "Ir 5d": 0.48, "Ge 4s": 0.03, "Ge 4p": 0.27}}, "structure": {"cell": {"a": 8.146, "c": 4.506}, "sites": [["La", "3f", 0.4304, 0, 0], ["La", "3g", 0.7599, 0, 0.5], ["Ir", "1a", 0, 0, 0], ["Ge", "2d", "1/3", "2/3", 0.5]], "relaxed_in": "r²SCAN", "starting_structure": "a calculated one from the Open Quantum Materials Database"}, "ground_state": {"method": "r²SCAN", "program": "our DFT code", "energy_above_hull_meV_per_atom": 66, "magnetic_order": "none"}, "notes_on_the_results": {"notes": ["Within 1.5 eV of the Fermi level the density of states, per eV and atom and averaged over about 0.1 eV, is highest (2.06) at the upper end of that range. Within 1.5 eV of the Fermi level it is lowest (0.27) at −1.20 eV."]}, "run_times": {"this_property": ["Our DFT code, r²SCAN single point with density of states (9 atoms, 200 k-points, 1,500-point k-mesh for the density of states): 33 s on 16 vCPUs (AMD EPYC)."]}}